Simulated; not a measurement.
{"formula": "YCoBC", "space_group": "P4/nmm", "property": "Bader charges", "method": {"name": "r²SCAN, with Bader's analysis of the density", "program": "our DFT code", "known_error": "In our tests on over 100 crystals, our DFT code's and VASP's mean charges of an element differed by 0.01 e in the median, and by about 0.3 e at most, in perchlorates, where our DFT code's match a calculation with all the electrons."}, "notes": ["A Bader charge is not an oxidation state: in a salt it's usually smaller, and in an alloy it also counts how the atoms share the space.", "Our own script averages the atoms' charges, and gives any maximum of the density on a bond between two like atoms of a non-metal or metalloid to those atoms.", "Electrons between the atoms, as in an electride, count as an atom's unless the density has a maximum there.", "The remaining notes are on the crystal's structure and ground state.", "r²SCAN puts the magnetic metals Cr, Fe and Co too low in energy beside many of their compounds, so one that has been made can seem unstable, most of all where that element is among its competing phases.", "r²SCAN can give a metal moments that are too large, or that the real one lacks, and can choose the wrong order."], "structure": {"origin_choice": 2, "cell": {"a": 3.532, "c": 7.772}, "sites": [["Y", "2c", 0.25, 0.25, 0.337], ["Co", "2a", 0.75, 0.25, 0], ["B", "2c", 0.25, 0.25, 0.8443], ["C", "2c", 0.25, 0.25, 0.6525]], "relaxed_in": "r²SCAN", "starting_structure": "a calculated one from the Alexandria database"}, "values": {"mean_charges_e": {"Y": 1.87, "Co": 0.0, "B": 0.37, "C": -2.24}, "mean_basin_volumes_Å3": {"Y": 13.1, "Co": 12.2, "B": 7.2, "C": 16.1}}, "ground_state": {"method": "r²SCAN", "program": "our DFT code", "energy_above_hull_meV_per_atom": 61, "magnetic_order": "antiferromagnetic"}, "run_times": {"this_property": ["Our DFT code, r²SCAN single point with Bader charges (16 atoms, 484 k-points, spin-polarised): 23 s on 16 vCPUs (AMD EPYC)."]}}